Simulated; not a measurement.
{"formula": "CaAgScTe3", "space_group": "Cmcm", "property": "effective masses", "method": {"name": "r²SCAN+rVV10 without spin–orbit coupling or phonons, as the bare bands' conductivity masses, averaged over each edge's carriers at 300 K", "program": "The DFT code and BoltzTraP2 26.3.1", "known_error": "In our tests against HSE06 with spin–orbit coupling, r²SCAN's mean masses were 8% off for the electrons of 12 semiconductors and 13% off for the holes of nine, which were mostly too light."}, "notes": ["A carrier's mass is the harmonic mean over directions.", "The distance to the next band is the least at one k-point, among the states within 0.1 eV of the edge.", "Spin–orbit coupling on its heavy atoms can change the masses markedly.", "Spin–orbit coupling splits a degenerate valence top, and can make the holes' density-of-states mass lighter.", "Coordinates of k are in the reciprocal axes of the conventional cell.", "The remaining notes are on the crystal's structure and ground state.", "r²SCAN+rVV10 puts Cu's and Ag's filled d levels too high, so such a compound's gap is typically 0.6 to 1.1 eV too narrow, and can close.", "With spin–orbit coupling a gap in r²SCAN+rVV10 is usually too narrow, so it needn't be nearer the real one than the gap without."], "values": {"electron_mass_mₑ": 0.77, "electron_masses_by_direction_mₑ": {"along a": 0.35, "along b": 1.9, "along c": 2.0}, "electron_density_of_states_mass_mₑ": 1.0, "effective_density_of_conduction_states_at_300_K_per_cm3": 2.5e+19, "conduction_bottom_at": "zone-boundary point k = (0, 1, 0)", "distance_to_the_next_conduction_band_eV": 0.0, "hole_mass_mₑ": 0.52, "hole_masses_by_direction_mₑ": {"along c": 0.36, "along a": 0.44, "along b": 1.4}, "hole_density_of_states_mass_mₑ": 0.99, "effective_density_of_valence_states_at_300_K_per_cm3": 2.5e+19, "valence_top_at": "Γ", "distance_to_the_next_valence_band_eV": 0.0}, "structure": {"cell": {"a": 4.217, "b": 14.166, "c": 11.05}, "sites": [["Ag", "4c", 0, 0.4716, 0.25], ["Ca", "4c", 0, 0.7677, 0.25], ["Sc", "4a", 0, 0, 0], ["Te", "4c", 0, 0.0969, 0.25], ["Te", "8f", 0, 0.3582, 0.0509]], "relaxed_in": "r²SCAN+rVV10", "starting_structure": "a calculated one from the Open Quantum Materials Database"}, "ground_state": {"method": "r²SCAN+rVV10", "program": "dft", "energy_above_hull_meV_per_atom": 61, "magnetic_order": "none"}, "notes_on_the_results": {"notes": ["Two bands meet at the valence top, to within 5 meV."]}, "run_times": {"this_property": ["r²SCAN+rVV10 single point with band energies, 6 runs (12 atoms, 80 k-points): from 11 s (bands at 42 k-points) to 25 s (bands at 320 k-points) on 16 vCPUs (AMD EPYC), summing to 1.9 min.", "BoltzTraP2, band interpolation and Boltzmann transport (12 atoms, 5 bands, 659 irreducible k-points): 17 s on 4 vCPUs (AMD EPYC).", "Together these used 31 vCPU-minutes."]}}